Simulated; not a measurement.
{"formula": "Ba2VN3", "space_group": "Cmce", "property": "point defect", "of": {"defect": "interstitial V"}, "method": {"name": "HSE06 supercell at one k-point, with the atoms held where r²SCAN left them after a search in PBEsol, and corrected for its size", "program": "VASP 6.6.1, with our DFT code for the band gap and the permittivities, and pydefect 0.10.1 for the correction"}, "notes": ["Charges from +5 to +1 were calculated, in a supercell of 72 atoms whose images lie 10.6 Å apart. There, at one mean-value k-point, away from Γ, VASP relaxed 27 defect structures with PBEsol, and then, with r²SCAN, the best at each charge that the defect held. A relaxation stops, often at its first step in the second functional, once it is predicted to gain under 4 meV more in the first or 8 meV in the second, and that gain is counted. One that runs out of steps may have up to 50 meV left. The size correction (after Kumagai and Oba) uses a static permittivity of 18 to 26 by axis.", "Only its likeliest places were calculated, so a lower one may have been missed. Only the nearest neighbours are listed, so longer bonds may be left out.", "The remaining notes are on the crystal's structure and ground state.", "The gap in r²SCAN is typically 20 to 30% too narrow, by our tests."], "caution": "Some of these results are doubtful; see the notes after them.", "structure": {"cell": {"a": 5.885, "b": 11.576, "c": 12.998}, "sites": [["Ba", "8f", 0, 0.0558, 0.1456], ["Ba", "8f", 0, 0.1411, 0.5775], ["V", "8f", 0, 0.245, 0.3321], ["N", "8e", 0.25, 0.277, 0.25], ["N", "8f", 0, 0.0961, 0.3658], ["N", "8f", 0, 0.1665, 0.9426]], "relaxed_in": "r²SCAN", "starting_structure": "a calculated one from the Materials Project"}, "values": {"host_band_gap_eV": 2.4, "stable_charges": [5, 3, 2, 1, 0], "further_charges_may_be_stable": true, "transition_levels": [{"charges": "+5/+3", "above_valence_band_eV": 0.6, "below_conduction_band_eV": 1.8}, {"charges": "+3/+2", "above_valence_band_eV": 1.17, "below_conduction_band_eV": 1.24}, {"charges": "+2/+1", "above_valence_band_eV": null, "below_conduction_band_eV": null}, {"charges": "+1/0", "above_valence_band_eV": null, "below_conduction_band_eV": null}]}, "ground_state": {"method": "r²SCAN", "program": "our DFT code", "energy_above_hull_meV_per_atom": 0, "magnetic_order": "none"}, "notes_on_the_results": {"notes": ["VASP then ran HSE06 on six of the defect's structures and on the perfect cell, with the atoms held. Those are the states that were stable in r²SCAN or might become so, with any other spin that lay lowest in PBEsol but that neither of the two could hold, and the hybrid hasn't tested any other charge. The valence-band top is the perfect cell's highest level, moved by r²SCAN's step from its k-point to the true top, and the gap of 2.4 eV is HSE06's by our DFT code.", "A carrier is widely spread in the hybrid. In so small a cell its exchange with itself and the size correction then make its level too deep, so that isn't settled.", "As the Fermi level rises through the gap, the defect's charge goes from +5 to +3, then +2, then +1, then 0. (+5/+3) lies 0.60 eV above the valence-band top and 1.80 eV below the conduction-band bottom. It takes more than one electron at once (negative U), and there the charge +4 lies 0.20 eV higher. (+3/+2) lies 1.17 eV above the valence-band top and 1.24 eV below the conduction-band bottom. (+2/+1) isn't settled, and came out 2.27 eV above the valence-band top and 0.13 eV below the conduction-band bottom. (+1/0) isn't settled: at a charge of 0, a further electron may well be held like the one before it, but this method can't show by how much. It isn't known whether the defect can turn negative.", "Counting from the valence-band top, the study from r²SCAN's energies, in the same gap, has (+5/+3) at 0.88 eV; (+3/+2) at 1.23 eV; (+2/+1) not settled; (+1/0) not settled. Not all of that study's levels are settled.", "At a charge of +3, with two unpaired electrons and 81% of the atoms' spin on one V, it has 3 N at 1.85 to 2.06 Å, and 2 Ba atoms have moved 0.8 Å away from it. At a charge of +2, with three unpaired electrons and 75% of the atoms' spin on one V, it has 3 N at 1.92 to 2.09 Å, and 2 Ba atoms have moved 0.7 Å away from it. At a charge of +1, with two unpaired electrons and 62% of the atoms' spin on one V, it has 3 N at 1.88 to 2.03 Å. At a charge of +5, it has 4 N at 1.87 Å, and 2 N atoms have moved 0.9 Å towards it.", "At a charge of +1, HSE06 leaves a force of 1.1 eV/Å, net of any in the perfect cell, on an atom, so that state might gain up to some tenths of an eV by relaxing. At a charge of +1 a carrier has a wide orbital, which in so small a cell gains up to 0.10 eV too much by exchange with itself, so it may be bound that much less.", "Where V has a partly filled d or f shell, its levels are less sure, since its structures and spins come from semilocal functionals, and a hybrid too can misplace such a shell. At a charge of +5 the correction for the cell's size is 2.2 eV. It takes the charge as a point, and hasn't been tested here at so high a charge, so what rests on that state is less sure than usual.", "In r²SCAN another spin lay about as low at a charge of +3. The hybrid may not have been run with that spin, so such a charge may be more stable than it seems here.", "HSE06 often makes so wide a gap too narrow, by a few tenths of an eV or, in the widest, by over 2 eV, so levels may lie further from one edge or both than is given, and one just inside the true gap may be missed.", "The remaining notes are on the crystal's structure and ground state.", "Learned potentials relaxed some other structures of this formula and put them higher, and DFT didn't calculate them, so one may still be lower."], "on_the_method": {"known_error": "This sort of defect wasn't checked systematically, but donors' levels deeper than 0.1 eV were 0.3 eV from measured ones on average, and anion vacancies' 0.5 eV."}}, "run_times": {"this_property": ["Our DFT code, r²SCAN single point (24 atoms, 24 k-points): 13 s on 4 vCPUs (AMD EPYC).", "Our DFT code, HSE06 single point with band energies (24 atoms, 24 k-points, bands at 1 k-point): 3.1 min on 16 vCPUs (AMD EPYC).", "Our DFT code, r²SCAN single point with band energies (24 atoms, 75 k-points, bands at 4 k-points): 8 s on 16 vCPUs (AMD EPYC).", "Our DFT code, r²SCAN DFPT Γ-point phonons, permittivity and Born charges with their ground state (24 atoms, 48 k-points, further k-points of its own for the field's response): 1.9 min on 16 vCPUs (AMD EPYC).", "pydefect, finite-size charge corrections, 41 runs: 2 to 4 s each on 4 vCPUs, summing to 93 s.", "Its runs, timed or not, include those on the perfect crystal, and the semilocal search for the defect's structures."]}}